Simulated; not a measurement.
{"formula": "NbMnFeSi", "space_group": "F-43m", "property": "Mössbauer parameters", "of": {"nucleus": "57Fe"}, "method": {"name": "r²SCAN", "program": "dft", "known_error": "In our tests its isomer shifts missed 37 measured ones by 0.07 mm/s on average, and its splittings were typically a quarter off, but far more in FeSi, FeP and FeSe and where d orbitals are nearly degenerate."}, "notes": ["The parameters are for atoms at rest. Velocities are for the γ ray of 14.41 keV.", "The isomer shift is against α-iron, at room temperature, from the density at the nucleus by a straight line that is fitted to the measured shifts of 37 sites.", "The remaining notes are on the crystal's structure and ground state.", "r²SCAN puts the magnetic metals Cr, Fe and Co too low in energy beside many of their compounds, so one that has been made can seem unstable, most of all where that element is among its competing phases.", "In an intermetallic compound, boride, carbide or silicide of a transition metal, the gap in r²SCAN can be too wide as well as too narrow."], "structure": {"cell": {"a": 5.8}, "sites": [["Nb", "4a", 0, 0, 0], ["Mn", "4c", 0.25, 0.25, 0.25], ["Fe", "4d", 0.75, 0.75, 0.75], ["Si", "4b", 0.5, 0.5, 0.5]], "relaxed_in": "r²SCAN", "starting_structure": "a calculated one from the Open Quantum Materials Database"}, "values": {"sites": {"Fe": {"isomer_shift_mm_per_s": 0.15, "quadrupole_splitting_mm_per_s": 0}}}, "ground_state": {"method": "r²SCAN", "program": "dft", "energy_above_hull_meV_per_atom": 191, "magnetic_order": "none"}, "notes_on_the_results": {"notes": ["By Löwdin's projections, Fe's d orbitals hold 7.05 electrons. These counts move charge from anions to cations, so they compare only between sites with like neighbours, and to about 0.03 electron."]}, "run_times": {"this_property": ["r²SCAN single point with electric field gradients (4 atoms, 9×9×9 k-mesh): 5 s on 4 vCPUs (AMD EPYC).", "r²SCAN single point (4 atoms, 9×9×9 k-mesh): 6 s on 4 vCPUs (Intel Xeon).", "Together these used 44 vCPU-seconds."]}}